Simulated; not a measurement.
{"material": "amorphous SiO₂/largely crystalline HfO₂ with an oxide layer of 75% Ti and 25% Sr", "family": "dipole layers between amorphous silica and largely crystalline hafnia", "design": {"dopant": "Ti", "codopant": "Sr", "share": 25}, "added_cations_1e14_per_cm2": {"Sr": 1.81, "Ti": 5.44}, "method": "Learned potentials made this structure. NEP89 quenched the two films, and PET-MAD relaxed them, and then, with every mass set to 25 u, melted the middle of the stack at 5000 K, held it at 3200 K for 4.5 ps, cooled it to 1400 K in 9 ps and then to 100 K, and relaxed it. r²SCAN at 500 eV (PAW, Γ point, dipole correction) then relaxed it for up to 12 steps, towards 0.12 eV/Å. Atoms tagged 0 stayed where the potentials put them, and those tagged 2 moved as one body. The undoped stacks' and crystalline oxides' values were calculated beforehand in the DFT code, with the same PAW files. A threshold shift is the vacuum step of a blank, which is the same stack with a layer of HfO₂, less this stack's.", "check_against_measurements": "This method missed its check: for six elements, differences between mean shifts were 0.32 V off, where 0.25 was allowed and predicting no change gives 0.44. That supports a large change's direction, and not its size. The other quantities are unchecked. Measured with Sr alone, in other stacks: the most negative of five caps of unknown dose (Kirsch et al., Applied Physics Letters, 2008), whose shifts were 0.25 to 0.6 V in size (Sivasubramani et al., VLSI Symposium 2007). Measured with Ti alone, in other stacks: about +0.25 V for 1 nm of its oxide (Maeng et al., Applied Physics Letters 96, 082905, 2010).", "limits": "There is no silicon channel, gate metal or fixed charge, and the layer was put at the interface by hand. The potentials have no explicit long-range electrostatics. PET-MAD's energies favour large dipoles more than r²SCAN's do, so it probably exaggerates differences between layers. The slab's free faces can set its gap. The melt's height is fixed by an assumed volume for each oxide, which the added thickness mostly repeats.", "note": "This is one small glass. Its step scatters from glass to glass by 0.6 to 1.2 V, depending on the layer, so only the mean of many is a prediction. A state's shares are as the DFT code divides it among the atoms, and another division would give other shares.", "zero_of_the_shifts": "The blank only adds HfO₂ to HfO₂, which should shift nothing, yet its vacuum step lies 0.26 ± 0.05 V from that of the stack with no layer, for an unknown cause. So the zero of these shifts is unsure by about that much, and those from the blank were mostly more negative than the measured ones.", "threshold_shift_of_all_cells_V": {"mean": -0.443, "standard_error": 0.079, "cells": 128, "mean_from_the_stack_with_no_layer": -0.178}, "r2SCAN": {"vacuum_step_hafnia_less_silica_eV": -1.108, "slab_gap_eV": 3.262, "highest_filled_state_shares": {"Si": 0.0, "O": 0.95, "Hf": 0.04, "Ti": 0.0, "Sr": 0.0}, "lowest_empty_state_shares": {"Si": 0.0, "O": 0.18, "Hf": 0.03, "Ti": 0.79, "Sr": 0.0}, "threshold_shift_V": -0.265, "largest_force_left_eV_per_angstrom": 0.115, "dopants": {"Sr": {"effective_coordination_number": 6.22, "oxygen_bond_angstrom": 2.663, "share_of_its_oxygens_on_Si": 0.47, "share_of_its_oxygens_on_Hf": 0.87}, "Ti": {"effective_coordination_number": 4.66, "oxygen_bond_angstrom": 1.909, "share_of_its_oxygens_on_Si": 0.23, "share_of_its_oxygens_on_Hf": 0.77}}, "Si_O_Si_bridges": 41, "oxygens_on_one_Si": 15, "O_O_bonds": 0}, "structure_from_the_learned_potentials": {"cell_angstrom": [10.5, 10.5, 29.0], "elements": "Si Si Si O Si O Si O O O O Si Si Si Si O O Si O Si Si O O Si O Si O O Si O O Si O Si O Si Si O Si Si Si O O O O O O O O Si O O O O Si O O O O O O O O O O O O O O O O O O Hf Hf O O O O O O O O O Hf O O O O O O O O Hf O O O Hf O Hf O O Hf O Hf Hf Hf O O O Hf O O Hf Hf O O Hf O O Hf Hf O O O Hf Hf O O Hf Hf O Hf O O O O Hf Hf O O Hf O O O Ti O O O Ti O O Sr O Ti O O Sr O Ti O O O Ti Ti O", "tags": "1011110001110111010111011010011010000100011100000101010010010000010101112111121121112221222121112212112211222222221122221121211112112121121212211111111111111111111111", "positions_angstrom": [[0.333, 3.064, 12.97], [4.583, 10.281, 6.243], [4.529, 6.09, 10.523], [0.246, 1.889, 14.098], [0.354, 8.678, 18.497], [8.413, 4.189, 10.192], [7.96, 3.932, 8.629], [3.571, 0.845, 5.485], [2.392, 4.998, 7.747], [0.988, 4.38, 13.629], [5.685, 6.954, 9.755], [8.161, 7.445, 11.829], [2.43, 1.911, 6.002], [2.537, 1.764, 11.389], [4.986, 3.052, 10.557], [2.795, 0.962, 9.979], [4.439, 0.126, 7.846], [1.492, 5.072, 15.033], [9.932, 1.533, 7.501], [8.586, 4.724, 11.717], [9.512, 9.988, 11.012], [4.396, 6.319, 12.117], [4.771, 2.489, 9.024], [0.11, 0.237, 13.887], [5.154, 4.625, 10.342], [3.667, 1.329, 8.647], [3.114, 6.369, 9.846], [2.744, 3.464, 5.574], [8.448, 7.494, 6.8], [6.167, 2.392, 11.43], [2.827, 0.755, 12.576], [3.612, 7.319, 6.53], [3.944, 8.996, 15.5], [7.721, 10.218, 6.061], [0.664, 5.128, 5.881], [2.115, 6.365, 8.578], [6.062, 6.389, 8.268], [7.1, 4.75, 12.373], [2.249, 4.91, 6.122], [8.604, 1.15, 8.355], [9.87, 1.815, 5.897], [1.972, 6.618, 14.84], [10.314, 0.114, 12.278], [8.5, 7.073, 10.245], [9.361, 3.34, 5.56], [0.924, 1.578, 5.433], [7.606, 2.42, 8.17], [9.434, 7.773, 8.078], [8.337, 8.736, 5.759], [9.933, 7.503, 9.536], [4.711, 6.505, 7.408], [3.6, 2.97, 11.386], [7.852, 10.403, 7.674], [8.414, 9.057, 11.824], [9.651, 4.77, 6.304], [9.295, 4.494, 7.876], [0.666, 6.467, 9.346], [6.132, 10.405, 5.716], [3.072, 6.178, 5.474], [3.656, 1.46, 15.195], [4.128, 8.732, 5.944], [7.008, 7.414, 7.494], [8.808, 6.131, 5.969], [6.715, 4.896, 8.258], [2.352, 7.602, 7.54], [9.458, 10.275, 14.926], [8.712, 0.802, 5.318], [10.437, 8.885, 10.237], [2.51, 1.845, 7.629], [8.989, 0.616, 9.905], [6.87, 7.281, 12.817], [9.29, 3.447, 12.484], [8.617, 1.663, 23.609], [3.074, 6.797, 19.519], [8.508, 10.479, 19.535], [4.482, 8.572, 20.022], [1.211, 3.255, 18.14], [8.587, 3.414, 21.654], [4.398, 7.188, 17.84], [9.921, 10.029, 18.129], [0.932, 8.649, 23.682], [9.584, 1.749, 19.98], [7.027, 10.391, 17.9], [8.796, 4.379, 17.716], [4.741, 5.151, 22.138], [8.62, 8.655, 23.618], [8.584, 10.402, 21.662], [1.494, 10.096, 14.448], [5.861, 3.404, 21.842], [3.371, 1.656, 23.621], [8.59, 6.913, 21.653], [7.249, 5.3, 19.879], [0.617, 6.907, 21.853], [2.781, 3.126, 19.438], [1.966, 5.041, 19.793], [7.276, 8.695, 19.796], [3.372, 8.646, 23.609], [7.331, 6.904, 23.235], [4.492, 10.393, 18.234], [9.997, 5.159, 22.14], [1.875, 8.682, 19.4], [7.044, 6.98, 17.939], [7.325, 3.409, 23.235], [3.338, 6.885, 21.661], [5.801, 8.729, 18.408], [6.872, 2.839, 13.282], [9.997, 8.654, 22.151], [3.331, 10.408, 21.664], [3.332, 3.395, 21.655], [3.37, 5.142, 23.615], [9.998, 1.657, 22.147], [0.93, 1.657, 23.677], [0.928, 5.157, 23.673], [7.328, 10.406, 23.243], [8.323, 3.432, 19.615], [4.077, 3.049, 17.913], [0.609, 3.407, 21.856], [2.082, 10.402, 23.252], [6.182, 8.652, 23.666], [0.61, 10.404, 21.869], [5.85, 5.326, 18.378], [4.429, 3.232, 15.864], [6.176, 5.155, 23.664], [2.031, 6.375, 17.776], [8.618, 5.163, 23.605], [0.484, 5.082, 18.211], [2.654, 7.673, 16.343], [0.253, 5.123, 16.09], [5.229, 6.659, 14.71], [2.08, 6.898, 23.245], [8.44, 6.958, 19.566], [7.079, 1.486, 19.798], [4.74, 1.656, 22.144], [7.13, 1.122, 14.128], [6.178, 1.662, 23.668], [6.593, 3.355, 18.51], [9.855, 8.631, 20.05], [4.748, 8.65, 22.142], [7.71, 0.326, 15.816], [5.856, 10.406, 21.858], [1.238, 8.829, 17.025], [2.081, 3.403, 23.243], [5.863, 6.901, 21.844], [9.768, 5.124, 19.966], [7.898, 3.859, 14.915], [3.354, 0.039, 14.162], [5.266, 3.851, 13.946], [4.905, 9.749, 13.359], [9.175, 6.156, 12.318], [7.616, 3.31, 16.588], [9.974, 7.199, 18.114], [6.136, 1.905, 16.505], [8.596, 6.377, 15.918], [4.503, 5.293, 19.879], [5.638, 5.723, 13.269], [2.05, 1.098, 19.266], [8.724, 1.828, 16.801], [0.716, 1.182, 16.896], [2.756, 4.227, 15.593], [3.236, 10.364, 19.658], [4.42, 1.613, 20.024], [5.917, 4.608, 16.495], [1.106, 2.527, 11.644], [5.745, 1.551, 18.51], [5.493, 8.528, 14.492], [6.847, 8.942, 15.624]]}, "structure_after_r2SCAN": {"cell_angstrom": [10.5, 10.5, 29.0], "elements": "Si Si Si O Si O Si O O O O Si Si Si Si O O Si O Si Si O O Si O Si O O Si O O Si O Si O Si Si O Si Si Si O O O O O O O O Si O O O O Si O O O O O O O O O O O O O O O O O O Hf Hf O O O O O O O O O Hf O O O O O O O O Hf O O O Hf O Hf O O Hf O Hf Hf Hf O O O Hf O O Hf Hf O O Hf O O Hf Hf O O O Hf Hf O O Hf Hf O Hf O O O O Hf Hf O O Hf O O O Ti O O O Ti O O Sr O Ti O O Sr O Ti O O O Ti Ti O", "tags": "1011110001110111010111011010011010000100011100000101010010010000010101112111121121112221222121112212112211222222221122221121211112112121121212211111111111111111111111", "positions_angstrom": [[0.386, 2.903, 12.851], [4.583, 10.281, 6.243], [4.512, 6.084, 10.558], [0.297, 1.747, 13.996], [0.444, 8.326, 18.294], [8.428, 4.186, 10.18], [7.96, 3.932, 8.629], [3.571, 0.845, 5.485], [2.392, 4.998, 7.747], [1.086, 4.224, 13.427], [5.683, 6.905, 9.768], [8.157, 7.398, 11.778], [2.43, 1.911, 6.002], [2.585, 1.6, 11.358], [5.022, 2.99, 10.564], [2.821, 0.855, 9.933], [4.439, 0.126, 7.846], [1.598, 4.818, 14.862], [9.932, 1.533, 7.501], [8.636, 4.672, 11.707], [9.52, 9.933, 10.955], [4.367, 6.354, 12.146], [4.771, 2.489, 9.024], [0.189, 0.09, 13.788], [5.127, 4.592, 10.492], [3.667, 1.329, 8.647], [3.117, 6.352, 9.842], [2.744, 3.464, 5.574], [8.448, 7.494, 6.8], [6.289, 2.324, 11.293], [2.823, 0.524, 12.485], [3.612, 7.319, 6.53], [4.03, 8.651, 15.18], [7.721, 10.218, 6.061], [0.664, 5.128, 5.881], [2.115, 6.365, 8.578], [6.062, 6.389, 8.268], [7.174, 4.648, 12.398], [2.249, 4.91, 6.122], [8.604, 1.15, 8.355], [9.87, 1.815, 5.897], [2.124, 6.342, 14.679], [10.375, 0.014, 12.191], [8.52, 6.996, 10.219], [9.361, 3.34, 5.56], [0.924, 1.578, 5.433], [7.606, 2.42, 8.17], [9.434, 7.773, 8.078], [8.337, 8.736, 5.759], [9.941, 7.452, 9.516], [4.711, 6.505, 7.408], [3.682, 2.774, 11.44], [7.852, 10.403, 7.674], [8.416, 9.005, 11.764], [9.651, 4.77, 6.304], [9.295, 4.494, 7.876], [0.665, 6.418, 9.33], [6.132, 10.405, 5.716], [3.072, 6.178, 5.474], [3.779, 1.137, 15.071], [4.128, 8.732, 5.944], [7.008, 7.414, 7.494], [8.808, 6.131, 5.969], [6.715, 4.896, 8.258], [2.352, 7.602, 7.54], [9.524, 10.087, 14.786], [8.712, 0.802, 5.318], [10.449, 8.833, 10.196], [2.51, 1.845, 7.629], [8.994, 0.59, 9.892], [6.826, 7.214, 12.682], [9.35, 3.349, 12.391], [8.683, 1.305, 23.395], [3.141, 6.451, 19.315], [8.585, 10.113, 19.321], [4.558, 8.23, 19.814], [1.293, 2.927, 17.935], [8.653, 3.055, 21.441], [4.474, 6.88, 17.632], [9.993, 9.662, 17.922], [0.999, 8.291, 23.469], [9.66, 1.387, 19.765], [7.102, 10.022, 17.685], [8.879, 4.074, 17.52], [4.808, 4.793, 21.925], [8.687, 8.297, 23.405], [8.65, 10.044, 21.449], [1.543, 9.929, 14.38], [5.928, 3.046, 21.629], [3.438, 1.297, 23.407], [8.656, 6.555, 21.44], [7.327, 4.96, 19.678], [0.683, 6.549, 21.64], [2.848, 2.8, 19.237], [2.026, 4.71, 19.598], [7.357, 8.337, 19.603], [3.439, 8.288, 23.395], [7.397, 6.546, 23.022], [4.57, 10.044, 18.018], [10.063, 4.801, 21.926], [1.945, 8.314, 19.211], [7.128, 6.645, 17.726], [7.392, 3.05, 23.021], [3.404, 6.526, 21.447], [5.891, 8.375, 18.225], [7.01, 2.644, 13.158], [10.063, 8.296, 21.938], [3.398, 10.05, 21.45], [3.399, 3.037, 21.442], [3.437, 4.784, 23.401], [10.064, 1.298, 21.934], [0.996, 1.299, 23.464], [0.994, 4.799, 23.459], [7.395, 10.048, 23.029], [8.43, 3.075, 19.411], [4.16, 2.75, 17.731], [0.676, 3.048, 21.643], [2.148, 10.044, 23.039], [6.248, 8.294, 23.453], [0.677, 10.046, 21.655], [5.936, 4.978, 18.203], [4.504, 2.922, 15.698], [6.242, 4.797, 23.451], [2.141, 6.021, 17.558], [8.684, 4.805, 23.392], [0.571, 4.759, 17.997], [2.802, 7.384, 16.18], [0.339, 4.841, 15.887], [5.443, 6.35, 14.643], [2.147, 6.54, 23.032], [8.527, 6.601, 19.349], [7.146, 1.108, 19.595], [4.807, 1.298, 21.931], [7.218, 0.916, 13.955], [6.245, 1.303, 23.454], [6.691, 3.011, 18.336], [9.926, 8.285, 19.838], [4.815, 8.292, 21.929], [7.749, 0.056, 15.638], [5.922, 10.047, 21.645], [1.356, 8.506, 16.845], [2.147, 3.044, 23.03], [5.929, 6.543, 21.63], [9.842, 4.762, 19.757], [8.018, 3.591, 14.784], [3.43, -0.247, 14.026], [5.334, 3.57, 13.8], [5.006, 9.595, 13.152], [9.177, 6.121, 12.325], [7.704, 2.996, 16.446], [10.086, 6.847, 17.922], [6.206, 1.576, 16.341], [8.609, 6.018, 15.637], [4.566, 4.944, 19.671], [5.595, 5.455, 13.173], [2.132, 0.754, 19.043], [8.78, 1.508, 16.693], [0.792, 0.83, 16.749], [2.838, 3.917, 15.387], [3.328, 10.031, 19.448], [4.49, 1.259, 19.811], [6.006, 4.268, 16.327], [1.148, 2.36, 11.53], [5.828, 1.199, 18.311], [5.636, 8.268, 14.136], [6.926, 8.694, 15.314]]}, "run_times": ["melt and quench of 2 cells with the learned potential PET-MAD, 64 runs (166 atoms): 2,059 to 6,243 s each on 4 vCPUs (AMD EPYC, Intel Xeon).", "r²SCAN relaxation, 128 runs (166 atoms): 95 to 902 s each on 16 vCPUs (AMD EPYC, Intel Xeon).", "HSE06 single point, 4 runs (166 atoms): 474 to 616 s each on 16 vCPUs (AMD EPYC)."]}